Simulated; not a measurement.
{"formula": "La3Pd5Al6", "space_group": "Pmmn", "property": "Bader charges", "method": {"name": "r²SCAN, with Bader's analysis of the density", "program": "our DFT code", "known_error": "In our tests on over 100 crystals, our DFT code's and VASP's mean charges of an element differed by 0.01 e in the median, and by about 0.3 e at most, in perchlorates, where our DFT code's match a calculation with all the electrons."}, "notes": ["Sites are numbered by element in the order of the structure's list, and are given only where an element's atoms differ by 0.05 e or more.", "A Bader charge is not an oxidation state: in a salt it's usually smaller, and in an alloy it also counts how the atoms share the space.", "Our own script averages the atoms' charges, and gives any maximum of the density on a bond between two like atoms of a non-metal or metalloid to those atoms.", "Electrons between the atoms, as in an electride, count as an atom's unless the density has a maximum there."], "values": {"mean_charges_e": {"La": 1.43, "Pd": -2.11, "Al": 1.04}, "charges_of_unlike_sites_e": {"La1": 1.55, "La2": 1.38, "Pd1": -1.77, "Pd2": -2.09, "Pd3": -2.3, "Al1": 0.99, "Al2": 1.23, "Al3": 1.07, "Al4": 0.94}, "mean_basin_volumes_Å3": {"La": 21.5, "Pd": 27.4, "Al": 12.2}}, "structure": {"origin_choice": 2, "cell": {"a": 4.355, "b": 12.981, "c": 9.707}, "sites": [["La", "2a", 0.25, 0.25, 0.234], ["La", "4e", 0.25, 0.5563, 0.2557], ["Pd", "2a", 0.25, 0.25, 0.6954], ["Pd", "4e", 0.25, 0.1373, 0.9604], ["Pd", "4e", 0.25, 0.5909, 0.6312], ["Al", "2b", 0.25, 0.75, 0.0663], ["Al", "2b", 0.25, 0.75, 0.4715], ["Al", "4e", 0.25, 0.1009, 0.5128], ["Al", "4e", 0.25, 0.5653, 0.9215]], "relaxed_in": "r²SCAN", "starting_structure": "a calculated one from the Alexandria database"}, "ground_state": {"method": "r²SCAN", "program": "our DFT code", "energy_above_hull_meV_per_atom": 55, "magnetic_order": "none"}, "run_times": {"this_property": ["Our DFT code, r²SCAN single point with Bader charges (28 atoms, 162 k-points): 48 s on 16 vCPUs (Intel Xeon)."]}}